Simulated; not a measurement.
{"material": "Bi₂Te₂Se on SnS", "family": "stacked monolayers of unlike semiconductors", "design": {"first": "SnS", "second": "Bi2Te2Se"}, "what": "The band offsets of one monolayer on another. The barrier for an electron is the second sheet's conduction edge less the first's, and for a hole the first's valence edge less the second's. Where a sheet's two faces are of different elements, the one named last faces the other sheet. A polar sheet's free structure may be given either way up. No sheet's stability was tested. Structures are Cartesian, in Å.", "method": "The programs are VASP 6.6.1 (our patched build r9) and our DFT code, both without spin polarisation. Each free sheet is relaxed in r²SCAN+rVV10 in VASP, within its structure type, after a rough relaxation in PBEsol. Its band edges against the vacuum are from HSE06 in VASP, plus a shift by spin–orbit coupling. Its r²SCAN edges, which are given for comparison, are also VASP's, without the coupling. For SnS, the spin–orbit shift is from r²SCAN in VASP. For Bi₂Te₂Se, the spin–orbit shift is the difference between HSE06's bands with and without the coupling, in our DFT code. That sheet's bands are then interpolated onto a finer k-mesh, with the help of r²SCAN's bands with the coupling, also from our DFT code. A slightly strained common cell gives the spacing, the binding and the dipole that joining makes, which is added to the offsets. The stack is relaxed in r²SCAN+rVV10 in VASP, with no dipole correction, and then in our DFT code, with a dipole correction, to forces of 0.03 eV/Å. Its binding and dipole are from single points in r²SCAN+rVV10 in our DFT code, with a dipole correction and without spin–orbit coupling. The common cell stands for a twisted or incommensurate stack, on which the spacing and binding depend. The sheets' mixing of states and screening of each other are left out, as are excitons, and an alloy is one ordered cell. The check against measurements used only VASP, with spin–orbit shifts from r²SCAN, so the steps in our DFT code are untested against measurement.", "check_against_measurements": {"summary": "No barrier for electrons was scored against a measurement in this family. Five between dichalcogenides of Mo, W or Pt were missed by 0.07 eV on average (Baranowski 2017, Li 2021, Catanzaro 2023, Zhao 2024, Zhang 2025). The one that was found for another sheet, from MoS₂ into BN, is converted from two measurements for holes that disagree (Xing 2020, Huberich 2026), and the calculation is 1.3 eV under their mean. The barrier for holes failed its check, mostly through doubtful measurements that it missed by up to 2.8 eV, as from WSe₂ into SnS₂ (Zribi 2019). It was 0.4 to 0.5 eV too small into BN from three dichalcogenides (Ulstrup 2019, Sushko 2020, Magorrian 2022), and 0.4 too large from MoSe₂ into PbI₂ (Xiao 2020). From WS₂ into GaS it is 0.97 eV, against 0.58 for stoichiometric GaS and 0.92 for a sulphur-poor film (Lu 2021). The least change below is a guess from those misses. No binding energy was checked.", "properties": {"barrier for electrons": {"bar": "unchecked", "least_change_taken_as_resolved": "0.6 eV"}}, "failed": {"barrier for holes": "an error in a change of 1.12 eV, against a bar of 0.35 and 1.07 for predicting no change, mostly through three doubtful measurements among nine"}}, "caution": "Some of these results are doubtful; see the notes after them.", "first": {"name": "SnS", "formula": "SnS", "structure_type": "puckered, like black phosphorus", "edges_against_the_facing_vacuum_eV": {"r2SCAN": {"valence": -4.925, "conduction": -3.03}, "HSE06": {"valence": -5.128, "conduction": -2.912}, "HSE06_with_spin_orbit_shift": {"valence": -5.123, "conduction": -2.997}}, "edges_in_this_cell's_zone": ["0.56 Å⁻¹ from Γ", "0.66 Å⁻¹ from Γ"], "gap_eV": 2.126, "least_direct_gap_eV": 2.324, "vacuum_rise_from_far_to_facing_side_eV": -0.0, "before_relaxing": {"symbols": ["Sn", "S", "Sn", "S"], "cell": [[4.026, 0.0, 0.0], [0.0, 4.4408, 0.0], [0.0, 0.0, 16.5864]], "positions": [[0.0, 0.177632, 9.5864], [2.013, 2.042768, 9.5864], [2.013, 2.398032, 7.0], [0.0, -0.177632, 7.0]]}, "relaxed": {"symbols": ["Sn", "S", "Sn", "S"], "cell": [[3.966142, 0.0, 0.0], [0.0, 4.347258, 0.0], [0.0, 0.0, 16.953471]], "positions": [[0.0, 0.215361, 9.953471], [1.983071, 1.958268, 9.53263], [1.983071, 2.38899, 7.0], [0.0, 4.131897, 7.420841]]}}, "second": {"name": "Bi2Te2Se", "formula": "Bi2Te2Se", "structure_type": "five planes, like Bi₂Te₃", "edges_against_the_facing_vacuum_eV": {"r2SCAN": {"valence": -5.644, "conduction": -4.463}, "HSE06": {"valence": -5.813, "conduction": -4.451}, "HSE06_with_spin_orbit_shift": {"valence": -5.609, "conduction": -5.103}}, "edges_in_this_cell's_zone": ["0.14 Å⁻¹ from Γ", "Γ"], "gap_eV": 0.506, "least_direct_gap_eV": 0.747, "vacuum_rise_from_far_to_facing_side_eV": 0.0, "before_relaxing": {"symbols": ["Te", "Bi", "Se", "Bi", "Te"], "cell": [[4.5, 0.0, 0.0], [-2.25, 3.897114, 0.0], [0.0, 0.0, 19.19308]], "positions": [[0.0, 0.0, 7.0], [0.0, 2.598076, 8.5], [2.25, 1.299038, 9.59654], [0.0, 0.0, 10.69308], [0.0, 2.598076, 12.19308]]}, "relaxed": {"symbols": ["Te", "Bi", "Se", "Bi", "Te"], "cell": [[4.287766, 0.0, 0.0], [-2.143883, 3.713314, 0.0], [0.0, 0.0, 21.246226]], "positions": [[0.0, 0.0, 7.0], [0.0, 2.475543, 8.760946], [2.143883, 1.237771, 10.623113], [-0.0, 0.0, 12.48528], [0.0, 2.475543, 14.246226]]}}, "alignment": "type II, with electrons in Bi₂Te₂Se and holes in SnS, 0.09 eV apart", "barriers_from_first_into_second_eV": {"electron": -2.039, "hole": 0.419}, "stack": {"principal_strains": [[0.0134, -0.0127], [0.0132, -0.0129]], "spacing_A": 3.309, "rigid_binding_meV_per_A2": 17.9, "rise_of_second_sheet_by_the_dipole_eV": 0.067, "before_relaxing": {"symbols": ["Sn", "S", "Sn", "S", "Sn", "S", "Sn", "S", "Sn", "S", "Sn", "S", "Sn", "S", "Sn", "S", "Sn", "S", "Sn", "S", "Sn", "S", "Sn", "S", "Sn", "S", "Sn", "S", "Sn", "S", "Sn", "S", "Sn", "S", "Sn", "S", "Sn", "S", "Sn", "S", "Sn", "S", "Sn", "S", "Sn", "S", "Sn", "S", "Te", "Bi", "Se", "Bi", "Te", "Te", "Bi", "Se", "Bi", "Te", "Te", "Bi", "Se", "Bi", "Te", "Te", "Bi", "Se", "Bi", "Te", "Te", "Bi", "Se", "Bi", "Te", "Te", "Bi", "Se", "Bi", "Te", "Te", "Bi", "Se", "Bi", "Te", "Te", "Bi", "Se", "Bi", "Te", "Te", "Bi", "Se", "Bi", "Te", "Te", "Bi", "Se", "Bi", "Te", "Te", "Bi", "Se", "Bi", "Te", "Te", "Bi", "Se", "Bi", "Te", "Te", "Bi", "Se", "Bi", "Te"], "cell": [[15.362506, 0.0, 0.0], [7.377338, 13.475216, 0.0], [0.0, 0.0, 28.168697]], "positions": [[5.77141, 7.971802, 9.953471], [8.289036, 7.187816, 9.53263], [8.664543, 7.410335, 7.0], [9.185877, 9.995153, 7.420841], [9.561384, 10.217671, 9.953471], [12.07901, 9.433686, 9.53263], [12.454517, 9.656204, 7.0], [12.975851, 12.241022, 7.420841], [13.351358, 12.463541, 9.953471], [15.868984, 11.679555, 9.53263], [16.244491, 11.902073, 7.0], [9.388486, 1.011675, 7.420841], [0.187753, 0.111259, 9.953471], [10.082718, 12.80249, 9.53263], [10.458225, 13.025008, 7.0], [3.602221, 2.13461, 7.420841], [3.977727, 2.357129, 9.953471], [6.495354, 1.573143, 9.53263], [6.87086, 1.795661, 7.0], [7.392195, 4.380479, 7.420841], [7.767701, 4.602998, 9.953471], [10.285328, 3.819012, 9.53263], [10.660834, 4.041531, 7.0], [11.182169, 6.626349, 7.420841], [11.557675, 6.848867, 9.953471], [14.075302, 6.064882, 9.53263], [14.450808, 6.2874, 7.0], [14.972143, 8.872218, 7.420841], [15.34765, 9.094737, 9.953471], [17.865276, 8.310751, 9.53263], [18.240782, 8.533269, 7.0], [18.762117, 11.118088, 7.420841], [19.137624, 11.340606, 9.953471], [6.292744, 10.55662, 9.53263], [6.668251, 10.779139, 7.0], [22.552091, 13.363957, 7.420841], [9.763993, 1.234194, 9.953471], [12.281619, 0.450208, 9.53263], [12.657126, 0.672727, 7.0], [13.17846, 3.257545, 7.420841], [13.553967, 3.480063, 9.953471], [16.071593, 2.696077, 9.53263], [16.4471, 2.918596, 7.0], [16.968434, 5.503414, 7.420841], [17.343941, 5.725933, 9.953471], [4.499062, 4.941947, 9.53263], [4.874569, 5.164465, 7.0], [5.395903, 7.749284, 7.420841], [18.937163, 12.608661, 21.168697], [17.203529, 10.881069, 19.407751], [16.558115, 13.299698, 17.545584], [18.937163, 12.608661, 15.683417], [17.203529, 10.881069, 13.922471], [17.848944, 8.462441, 21.168697], [16.11531, 6.734849, 19.407751], [15.469896, 9.153478, 17.545584], [17.848944, 8.462441, 15.683417], [16.11531, 6.734849, 13.922471], [16.760725, 4.31622, 21.168697], [15.027091, 2.588628, 19.407751], [14.381677, 5.007257, 17.545584], [16.760725, 4.31622, 15.683417], [15.027091, 2.588628, 13.922471], [14.824482, 11.572106, 21.168697], [13.090848, 9.844514, 19.407751], [12.445434, 12.263143, 17.545584], [14.824482, 11.572106, 15.683417], [13.090848, 9.844514, 13.922471], [13.736263, 7.425886, 21.168697], [12.002629, 5.698294, 19.407751], [11.357215, 8.116923, 17.545584], [13.736263, 7.425886, 15.683417], [12.002629, 5.698294, 13.922471], [12.648044, 3.279665, 21.168697], [10.91441, 1.552073, 19.407751], [10.268996, 3.970702, 17.545584], [12.648044, 3.279665, 15.683417], [10.91441, 1.552073, 13.922471], [10.711801, 10.535551, 21.168697], [8.978167, 8.807959, 19.407751], [8.332753, 11.226588, 17.545584], [10.711801, 10.535551, 15.683417], [8.978167, 8.807959, 13.922471], [9.623581, 6.389331, 21.168697], [7.889948, 4.661739, 19.407751], [7.244534, 7.080368, 17.545584], [9.623581, 6.389331, 15.683417], [7.889948, 4.661739, 13.922471], [8.535362, 2.24311, 21.168697], [6.801729, 0.515518, 19.407751], [6.156315, 2.934147, 17.545584], [8.535362, 2.24311, 15.683417], [6.801729, 0.515518, 13.922471], [6.599119, 9.498996, 21.168697], [4.865486, 7.771404, 19.407751], [19.582578, 10.190033, 17.545584], [6.599119, 9.498996, 15.683417], [4.865486, 7.771404, 13.922471], [5.5109, 5.352775, 21.168697], [3.777267, 3.625183, 19.407751], [18.494358, 6.043812, 17.545584], [5.5109, 5.352775, 15.683417], [3.777267, 3.625183, 13.922471], [4.422681, 1.206555, 21.168697], [10.066386, 12.954179, 19.407751], [2.043634, 1.897592, 17.545584], [4.422681, 1.206555, 15.683417], [10.066386, 12.954179, 13.922471], [0.31, 0.17, 21.168697], [21.31621, 11.917624, 19.407751], [13.293458, 0.861037, 17.545584], [0.31, 0.17, 15.683417], [21.31621, 11.917624, 13.922471]]}, "relaxed": {"symbols": ["Sn", "S", "Sn", "S", "Sn", "S", "Sn", "S", "Sn", "S", "Sn", "S", "Sn", "S", "Sn", "S", "Sn", "S", "Sn", "S", "Sn", "S", "Sn", "S", "Sn", "S", "Sn", "S", "Sn", "S", "Sn", "S", "Sn", "S", "Sn", "S", "Sn", "S", "Sn", "S", "Sn", "S", "Sn", "S", "Sn", "S", "Sn", "S", "Te", "Bi", "Se", "Bi", "Te", "Te", "Bi", "Se", "Bi", "Te", "Te", "Bi", "Se", "Bi", "Te", "Te", "Bi", "Se", "Bi", "Te", "Te", "Bi", "Se", "Bi", "Te", "Te", "Bi", "Se", "Bi", "Te", "Te", "Bi", "Se", "Bi", "Te", "Te", "Bi", "Se", "Bi", "Te", "Te", "Bi", "Se", "Bi", "Te", "Te", "Bi", "Se", "Bi", "Te", "Te", "Bi", "Se", "Bi", "Te", "Te", "Bi", "Se", "Bi", "Te", "Te", "Bi", "Se", "Bi", "Te"], "cell": [[15.362506, 0.0, 0.0], [7.377338, 13.475216, 0.0], [0.0, 0.0, 27.630012]], "positions": [[5.823857, 7.964146, 9.924075], [8.333421, 7.187488, 9.588111], [8.710894, 7.429075, 7.049624], [9.204166, 10.010043, 7.443472], [9.581192, 10.27663, 9.979217], [12.089067, 9.470374, 9.622717], [12.506978, 9.666685, 7.090606], [12.989998, 12.242025, 7.478542], [13.349463, 12.469874, 10.035553], [15.869577, 11.685273, 9.698768], [16.266852, 11.88686, 7.148666], [9.401508, 0.997519, 7.470557], [0.239386, 0.138024, 10.05634], [10.110291, 12.837728, 9.544228], [10.495757, 13.042073, 7.009357], [3.598804, 2.147407, 7.413287], [3.993957, 2.329046, 9.959114], [6.509475, 1.575321, 9.587764], [6.896641, 1.771746, 7.036623], [7.398512, 4.37066, 7.319204], [7.732918, 4.59197, 9.874947], [10.283546, 3.823348, 9.679334], [10.685601, 4.036584, 7.134506], [11.208089, 6.623602, 7.464033], [11.530889, 6.895128, 10.014011], [14.066708, 6.079821, 9.728191], [14.457185, 6.297875, 7.181254], [14.986787, 8.868456, 7.580807], [15.392492, 9.096279, 10.12594], [17.899933, 8.293237, 9.723046], [18.232745, 8.536418, 7.159969], [18.768483, 11.109849, 7.55354], [19.207652, 11.34339, 10.087154], [6.341465, 10.556573, 9.623878], [6.692824, 10.81215, 7.082374], [22.557885, 13.38067, 7.522803], [9.739475, 1.22979, 10.030407], [12.286065, 0.455741, 9.708226], [12.66477, 0.679274, 7.160896], [13.187644, 3.258048, 7.537788], [13.549655, 3.495586, 10.085776], [16.080131, 2.710336, 9.653844], [16.433859, 2.934805, 7.104489], [16.967145, 5.508331, 7.518255], [17.407157, 5.692442, 10.053772], [4.540794, 4.922866, 9.603932], [4.870038, 5.16141, 7.042444], [5.39893, 7.750538, 7.394258], [18.940982, 12.641051, 20.574708], [17.194797, 10.906622, 18.817388], [16.54982, 13.288287, 16.947236], [18.929431, 12.562324, 15.076361], [17.161395, 10.825549, 13.312368], [17.852817, 8.508493, 20.578371], [16.104165, 6.764307, 18.822659], [15.427234, 9.168051, 16.961322], [17.797528, 8.447333, 15.115324], [16.061898, 6.70483, 13.333763], [16.765208, 4.356394, 20.56279], [15.025992, 2.604088, 18.807002], [14.383131, 5.022629, 16.964392], [16.744033, 4.306691, 15.098622], [15.011839, 2.537322, 13.344355], [14.824235, 11.620093, 20.568646], [13.077559, 9.872618, 18.809277], [12.416101, 12.26807, 16.931396], [14.793629, 11.540945, 15.065134], [13.051954, 9.794471, 13.292625], [13.734017, 7.47959, 20.574352], [11.999208, 5.722422, 18.8158], [11.33628, 8.136635, 16.965103], [13.703935, 7.413249, 15.091455], [11.983797, 5.611137, 13.357906], [12.658955, 3.318629, 20.562343], [10.914497, 1.561852, 18.809017], [10.270995, 3.951917, 16.978998], [12.660122, 3.247415, 15.130373], [10.929747, 1.526705, 13.34712], [10.706123, 10.589865, 20.575022], [8.973722, 8.833583, 18.820699], [8.31562, 11.209143, 16.94473], [10.681828, 10.499896, 15.057968], [8.943361, 8.713921, 13.317079], [9.628303, 6.424271, 20.573339], [7.891796, 4.677212, 18.814148], [7.237318, 7.087168, 16.959242], [9.605897, 6.363154, 15.125407], [7.870119, 4.627178, 13.372087], [8.536635, 2.275263, 20.56047], [6.796808, 0.529341, 18.796713], [6.147468, 2.922303, 16.943077], [8.538548, 2.210729, 15.103601], [6.808228, 0.484018, 13.305251], [6.602517, 9.531306, 20.58616], [4.862452, 7.798359, 18.831398], [19.570245, 10.188757, 16.944945], [6.565965, 9.461943, 15.083892], [4.787631, 7.717928, 13.351288], [5.514117, 5.38662, 20.567136], [3.774056, 3.641298, 18.808165], [18.475104, 6.047039, 16.958596], [5.476409, 5.341486, 15.132539], [3.75663, 3.613368, 13.333294], [4.42357, 1.24358, 20.556434], [10.062567, 12.96965, 18.797923], [2.044241, 1.892088, 16.928116], [4.411256, 1.180004, 15.062226], [10.040414, 12.907902, 13.290122], [0.314933, 0.213242, 20.564193], [21.314264, 11.93385, 18.816467], [13.295872, 0.819607, 16.963783], [0.306582, 0.126925, 15.085341], [21.294803, 11.86439, 13.305499]]}}, "notes_on_the_results": {"warnings": ["Whatever its alignment is said to be, the junction has next to no gap, by HSE06's or r²SCAN's edges or at the k-points of the strained stack. Electrons can then cross between the sheets, which the stack's coarse k-mesh counts badly, so the dipole, the barriers and the type of alignment are unreliable."]}, "run_times": ["HSE06 bands of a free sheet in our DFT code, on 12×12 k-points (5 atoms): 20 s on 16 vCPUs (Intel Xeon).", "HSE06 bands of a free sheet with spin–orbit coupling in our DFT code, on 12×12 k-points (5 atoms): 940 s on 16 vCPUs (Intel Xeon).", "r²SCAN bands of a free sheet with spin–orbit coupling in our DFT code, on 24×24 k-points (5 atoms): 44 s on 16 vCPUs (AMD EPYC).", "relaxation in r²SCAN+rVV10, in our DFT code (113 atoms): 123 s on 16 vCPUs (AMD EPYC).", "single point in r²SCAN+rVV10, in our DFT code, 3 runs (48 to 113 atoms): 18 to 103 s each on 16 vCPUs (AMD EPYC, Intel Xeon)."]}